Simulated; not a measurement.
{"formula": "BaSi6ON8", "space_group": "Imm2", "property": "doping limits", "method": {"name": "r²SCAN supercells of the charged native defects, at one k-point, corrected for their size, and set against HSE06's band edges", "program": "VASP 6.6.1, with our DFT code for the band edges and the permittivity, and pydefect 0.10.1 for the correction", "known_error": "Where two crystals' limits differed by 0.75 eV or more, the one with the lower value had reached the higher measured carrier density in 26 of 26 p-type pairs, mostly against three oxides, and 36 of 47 n-type ones, and in wide gaps the limits can be too hopeful by 0.7 eV or more."}, "notes": ["The limits are from vacancies of Ba, Si, O and N; interstitial Ba, Si, O and N; the antisites O on N, O on Ba, O on Si, N on Ba, N on Si, Ba on O, Ba on N, Si on O, Si on N and N on O. Net charges are in brackets, with any spin. With its electrons paired, each is taken at its usual charges, or, if it has none, at growing charges of both signs, up to one that is too great for it, and beyond 4 only as far as its ions' full charges lead. Unpaired electrons are tried where one of those states has a level for them. A listed state needn't be the defect's stable one anywhere in the gap, and at a high charge may include carriers that the host traps beside it. The supercell has 64 atoms, and its images lie 9.5 Å apart. There, at one mean-value k-point, away from Γ, VASP relaxed 247 defect structures with PBEsol, and then, with r²SCAN, each defect's best at each charge that it held. A relaxation stops, often at its first step in the second functional, once it is predicted to gain under 4 meV more in the first or 8 meV in the second, and that gain is counted. One that runs out of steps may have up to 50 meV left. The size correction (after Kumagai and Oba) uses a static permittivity of 11.3 to 11.9 by axis.", "A limit is the Fermi level at which the first of these native defects costs nothing, and says nothing of whether a dopant dissolves or is shallow.", "The remaining notes are on the crystal's structure and ground state.", "The gap in r²SCAN is typically 20 to 30% too narrow, by our tests."], "caution": "Some of these results are doubtful; see the notes after them.", "values": {"host_band_gap_eV": 5.62, "p_type_limit_above_valence_band_eV": 1.93, "n_type_limit_below_conduction_band_eV": 1.48, "growth_for_these_limits": "the best for each doping"}, "structure": {"cell": {"a": 8.12, "b": 9.717, "c": 4.841}, "sites": [["Ba", "2a", 0, 0, 0], ["Si", "4d", 0, 0.339, 0.4615], ["Si", "8e", 0.1959, 0.3406, 0.9653], ["O", "2b", 0, 0.5, 0.379], ["N", "4c", 0.2282, 0, 0.4356], ["N", "4d", 0, 0.3121, 0.8111], ["N", "8e", 0.1747, 0.2776, 0.3037]], "relaxed_in": "r²SCAN", "starting_structure": "a calculated one from the Materials Project"}, "ground_state": {"method": "r²SCAN", "program": "our DFT code", "energy_above_hull_meV_per_atom": 0, "magnetic_order": "none"}, "notes_on_the_results": {"notes": ["Aligned by the mean electrostatic potential, HSE06's valence-band top lies 0.66 eV below r²SCAN's, and its conduction-band bottom 0.19 eV above r²SCAN's, whose gap is 4.77 eV with the supercell's settings. The chemical potentials are bounded by the crystal's competing phases, calculated in our DFT code with r²SCAN at 0 K, and by N₂ and O₂ at 1000 K and 1 bar, with free energies from CODATA and the NIST-JANAF tables. Any lower form of its own formula is ignored.", "p-type limit: 1.93 eV, counted from the valence-band top into the gap. With the Fermi level there, O on N (+) costs nothing. This is in the growth that favours p-type doping most, with chemical potentials, counted from the elements at 0 K, of −1.88 eV for Ba, −1.71 eV for Si, −4.32 eV for O and −1.03 eV for N, in equilibrium with N₂ gas at 1000 K and 1 bar, solid BaSi₇N₁₀ from the Materials Project and solid BaSi₂O₂N₂ from the Materials Project.", "In that growth, with the Fermi level at the valence-band top, the formation energies, in the order in which the donors would pin it, are −1.93 eV for O on N (+), −0.61 eV for the O vacancy (2+), −0.87 eV for the N vacancy (3+), −0.57 eV for Si on O (4+), −0.17 eV for the N vacancy (2+, spin 1/2), 0.20 eV for interstitial Si (4+), 0.59 eV for Ba on O (3+, spin 1/2), 0.60 eV for interstitial Si (3+, spin 1/2), 1.18 eV for Ba on N (5+), 1.21 eV for Si on N (5+), 0.36 eV for the N vacancy (+), 1.47 eV for Si on N (4+, spin 1/2), 1.60 eV for Ba on N (4+, spin 1/2), 1.65 eV for Si on N (3+), 1.72 eV for Ba on N (3+), 1.25 eV for interstitial Ba (2+), 1.94 eV for Si on O (3+, spin 1/2), 1.92 eV for interstitial N (2+, spin 1/2), 3.47 eV for interstitial N (3+), 1.19 eV for the O vacancy (+, spin 1/2), 2.59 eV for Si on O (2+), 3.97 eV for Ba on N (2+, spin 1/2), 4.14 eV for Si on N (2+, spin 1/2), 7.91 eV for N on Ba (3+), 2.74 eV for interstitial N (+), 6.80 eV for N on Ba (2+, spin 1/2), 4.50 eV for interstitial Ba (+, spin 1/2), 4.98 eV for Si on N (+), 10.48 eV for O on Ba (2+), 11.41 eV for Ba on O (2+), 5.97 eV for Si on O (+, spin 1/2), 12.68 eV for O on Si (2+), 6.74 eV for Ba on N (+), 7.49 eV for N on Ba (+), 7.58 eV for N on Si (+), 11.23 eV for O on Si (+, spin 1/2) and 12.02 eV for Ba on O (+, spin 1/2). Where a defect costs more at a greater charge, by these energies it never takes that charge with the Fermi level in the gap. For Ba on O (4+) there is only a rough estimate from PBEsol, by which it would pin the Fermi level later. O on N (+) has 2 Si at 1.68 Å, where N had 2 Si at 1.67 Å.", "n-type limit: 1.48 eV, counted from the conduction-band bottom into the gap. With the Fermi level there, N on O (−) costs nothing. This is in the growth that favours n-type doping most, with chemical potentials, counted from the elements at 0 K, of −1.97 eV for Ba, 0.00 eV for Si, −4.80 eV for O and −2.24 eV for N, in equilibrium with elemental Si, solid Si₃N₄ from the Materials Project and solid Ba₃Si₆O₉N₄ from the Materials Project.", "In that growth, with the Fermi level at the conduction-band bottom, the formation energies, in the order in which the acceptors would pin it, are −1.48 eV for N on O (−), −2.47 eV for the Ba vacancy (2−), −3.19 eV for O on Ba (4−), −1.53 eV for interstitial O (2−), −2.64 eV for the Si vacancy (4−), −0.76 eV for interstitial N (3−), −0.70 eV for the N vacancy (3−), −1.08 eV for N on Ba (5−), −0.20 eV for the N vacancy (2−, spin 1/2), 0.01 eV for the N vacancy (4−, spin 1/2), 0.05 eV for O on Ba (3−, spin 1/2), 0.35 eV for O on Si (5−, spin 1/2), 0.32 eV for the Si vacancy (3−, spin 1/2), 0.60 eV for N on Ba (4−, spin 1/2), 1.45 eV for N on Si (7−), 0.97 eV for Si on N (4−, spin 1/2), 0.85 eV for Si on N (3−), 1.04 eV for N on Ba (3−), 1.88 eV for N on Si (5−), 2.55 eV for O on Si (6−), 0.86 eV for Si on N (2−, spin 1/2), 1.84 eV for O on Si (4−), 2.53 eV for N on Si (4−, spin 1/2), 2.91 eV for Si on O (4−), 1.50 eV for interstitial N (2−, spin 1/2), 3.25 eV for N on Si (3−), 1.13 eV for the N vacancy (−), 1.14 eV for Si on N (−), 3.45 eV for Si on O (3−, spin 1/2), 2.48 eV for O on Ba (2−), 3.98 eV for O on Si (3−, spin 1/2), 3.01 eV for N on Ba (2−, spin 1/2), 3.38 eV for Si on O (2−), 7.32 eV for Ba on N (4−, spin 1/2), 9.85 eV for Ba on O (5−, spin 1/2), 1.97 eV for interstitial O (−, spin 1/2), 9.43 eV for Ba on O (4−), 7.08 eV for Ba on N (3−), 4.83 eV for N on Si (2−, spin 1/2), 2.43 eV for the Ba vacancy (−, spin 1/2), 2.96 eV for interstitial N (−), 6.96 eV for O on Si (2−), 10.73 eV for Ba on O (3−, spin 1/2), 7.90 eV for Ba on N (2−, spin 1/2), 4.85 eV for Si on O (−, spin 1/2), 5.60 eV for O on Ba (−, spin 1/2), 5.82 eV for N on Ba (−), 12.98 eV for Ba on O (2−), 8.16 eV for N on Si (−), 8.40 eV for Ba on N (−), 10.39 eV for O on Si (−, spin 1/2) and 14.10 eV for Ba on O (−, spin 1/2). Where a defect costs more at a greater charge, by these energies it never takes that charge with the Fermi level in the gap. For a lower form of O on Si (4−) and a lower form of Ba on O (3−, spin 1/2) there is only a rough estimate from PBEsol, by which each would pin the Fermi level later. N on O (−) has 2 Si at 1.62 Å, where O had 2 Si at 1.61 Å.", "HSE06 often falls short in a gap this wide. DD-RSH-CAM, a hybrid whose exact exchange follows the crystal's screening in r²SCAN, puts the band edges 6.7 eV apart, by our DFT code and without spin–orbit coupling. In oxides that is often 0.5 eV or more too wide. With its edges in place of HSE06's, the same defects would give a p-type limit of 2.60 eV and an n-type limit of 1.91 eV. In our tests on four oxides and nitrides, published n-type limits lay within about 0.2 eV of DD-RSH-CAM's, and three p-type ones between the two hybrids'.", "O on Ba (4+), O on Ba (+), O on Ba (3+), O on Si (4+), O on Si (3+), N on Si (3+), N on Si (2+), Si on O (6+), Si on O (5+), Si on N (7+) and Si on N (6+) are left out, since each doesn't hold that charge here, and takes electrons from the valence band or from distant atoms. O on Si (7−), N on Si (6−) and N on Si (8−) are left out, since each doesn't hold that charge here, and gives electrons to the conduction band or to distant atoms. Whether a defect holds a charge was tested only in PBEsol or r²SCAN, so a state that is left out might be held with the Fermi level between r²SCAN's band edge and HSE06's. A hole or an electron in a wide orbital that is made of a band's own states is taken to move with that band's edge from r²SCAN to HSE06. The formation energies above include that change, which is 0.66 eV for the O vacancy (+, spin 1/2), 1.31 eV for interstitial N (3+), 1.31 eV for O on Ba (2+), 1.31 eV for O on Si (2+), 1.31 eV for N on Ba (3+) and 0.66 eV for the Ba vacancy (−, spin 1/2)."]}, "run_times": {"this_property": ["Our DFT code, r²SCAN single point (16 atoms, 45 k-points): 7 s on 4 vCPUs (AMD EPYC).", "Our DFT code, HSE06 single point with band energies (16 atoms, 32 k-points, bands at 3 k-points): 35 s on 16 vCPUs (AMD EPYC).", "Our DFT code, r²SCAN single point with band energies (16 atoms, 108 k-points, bands at 4 k-points): 18 s on 4 vCPUs (AMD EPYC).", "Our DFT code, r²SCAN DFPT Γ-point phonons, permittivity and Born charges with their ground state (16 atoms, 45 k-points, further k-points of its own for the field's response): 31 s on 16 vCPUs (AMD EPYC).", "pydefect, finite-size charge corrections, 339 runs: 1 to 4 s each on 4 vCPUs, summing to 11 min.", "Our DFT code, r²SCAN DFPT permittivity and Born charges with their ground state (16 atoms, 45 k-points, further k-points of its own for the field's response): 12 s on 16 vCPUs (AMD EPYC).", "Our DFT code, RPA@r²SCAN dielectric matrix at one q-point with its ground state (16 atoms, 3 k-points, 797 empty bands, 150 eV screening cutoff): 20 s on 16 vCPUs (AMD EPYC).", "Our DFT code, DD-RSH-CAM single point (16 atoms, 32 k-points): 41 s on 16 vCPUs (AMD EPYC).", "Our DFT code, DD-RSH-CAM's screened stand-in single point with band energies (16 atoms, 32 k-points, bands at 3 k-points): 68 s on 16 vCPUs (AMD EPYC).", "Its runs, timed or not, include those on the perfect crystal, and any on an element, but not those behind its hull of competing phases."]}}